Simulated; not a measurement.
{"formula": "Na2Tm2B2TeO10", "space_group": "P2_1/c", "property": "electronic permittivity and Born charges", "method": {"name": "HSE06 perturbation theory, with the ions held, on the structure from r²SCAN", "program": "our DFT code", "known_error": "In our tests of HSE06 on 19 crystals without moments, the electronic permittivity was typically 2% from the measured one, and at worst 35% too low, but no tested crystal had 4f in the core."}, "notes": ["The indices and the reflectance, at normal incidence, hold well below the gap and above the vibrations, and the polarisability is by Clausius and Mossotti's relation. A single permittivity is a mean over directions, and the single index and the reflectance follow from the mean electronic permittivity. The principal indices are listed lowest first, and the birefringence is their spread.", "Tensors have x along a and y in the plane of a and b, and a Born tensor is that of the atom at its site's listed position, with a row for each direction of the field. An element's sites are numbered in the structure's order.", "The structure's stability wasn't tested in HSE06.", "The values leave out spin–orbit coupling.", "The remaining notes are on the crystal's structure and ground state.", "Tm is calculated as trivalent, with its 4f electrons held in the core, so their moment and levels are left out. Its PAW file is pslibrary's, regenerated with an added f projector that was set by agreement with VASP.", "Tm's empty 4f level may really lie below the conduction band, and narrow the gap.", "The gap in r²SCAN is usually too narrow, unless a real 4f level lies inside it.", "The ground state's values with spin–orbit coupling are our DFT code's without it, plus the changes that VASP finds in r²SCAN, since our DFT code can't add it with our PAW files that hold 4f electrons in the core."], "structure": {"cell": {"a": 6.253, "b": 9.816, "c": 6.658, "beta": 103.54}, "sites": [["Na", "4e", 0.4153, 0.1108, 0.83], ["Tm", "4e", 0.1264, 0.6664, 0.0225], ["B", "4e", 0.3373, 0.0999, 0.3725], ["Te", "2a", 0, 0, 0], ["O", "4e", 0.0041, 0.1516, 0.8211], ["O", "4e", 0.1621, 0.6168, 0.3623], ["O", "4e", 0.1959, 0.0611, 0.4904], ["O", "4e", 0.2915, 0.0629, 0.1614], ["O", "4e", 0.4778, 0.6715, 0.0521]], "relaxed_in": "r²SCAN", "starting_structure": "a measured one from the Crystallography Open Database"}, "values": {"electronic_permittivity": 3.05, "refractive_index": 1.75, "principal_refractive_indices": [1.737, 1.744, 1.76], "birefringence": 0.023, "reflectance_below_the_gap": 0.074, "electronic_polarisability_Å3_per_formula_unit": 19.3, "electronic_permittivity_tensor": [[3.03, 0, 0.03], [0, 3.04, 0], [0.03, 0, 3.08]], "born_charges_e": [{"site": "Na", "mean": 1.14, "tensor": [[1.25, -0.02, -0.02], [0.03, 1.08, 0.04], [-0.03, -0.01, 1.1]]}, {"site": "Tm", "mean": 3.74, "tensor": [[3.64, 0.04, -0.35], [-0.13, 3.82, 0.06], [-0.04, 0.02, 3.78]]}, {"site": "B", "mean": 2.24, "tensor": [[2.72, 1.13, 0.4], [0.74, 1.31, 0.42], [-0.21, 0.37, 2.71]]}, {"site": "Te", "mean": 4.94, "tensor": [[4.29, -0.26, 0.24], [-0.22, 5.19, 0.03], [0.25, 0.12, 5.34]]}, {"site": "O1", "mean": -2.0, "tensor": [[-1.25, 0.08, 0.21], [0.2, -2.3, 0.24], [0.08, 0.32, -2.46]]}, {"site": "O2", "mean": -1.95, "tensor": [[-1.47, -0.35, 0.38], [-0.24, -2.12, 0.21], [0.38, 0.25, -2.26]]}, {"site": "O3", "mean": -1.91, "tensor": [[-2.39, -0.13, 0.42], [-0.15, -1.74, 0.18], [0.47, 0.23, -1.59]]}, {"site": "O4", "mean": -1.77, "tensor": [[-1.59, -0.26, -0.59], [-0.2, -1.19, -0.43], [-0.3, -0.42, -2.53]]}, {"site": "O5", "mean": -1.97, "tensor": [[-3.04, 0.66, -0.57], [0.55, -1.44, 0.24], [-0.48, 0.21, -1.42]]}]}, "ground_state": {"method": "r²SCAN", "program": "our DFT code", "energy_above_hull_meV_per_atom": 0, "magnetic_order_without_4f_moments": "none"}, "run_times": {"this_property": ["Our DFT code, HSE06 single point (34 atoms, 8 k-points): 1.9 min on 16 vCPUs (Intel Xeon).", "Our DFT code, HSE06 DFPT permittivity and Born charges with their ground state (34 atoms, 8 k-points): 8.1 min on 16 vCPUs (AMD EPYC).", "Together these used 2.7 vCPU-hours."]}}